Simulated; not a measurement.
{"formula": "SrSiO3", "space_group": "P2_1/c", "property": "point defect", "of": {"defect": "interstitial Si"}, "method": {"name": "r²SCAN supercell at one k-point, searched from several starting structures in PBEsol, corrected for its size, and set against HSE06's band edges", "program": "VASP 6.6.1, with our DFT code for the band edges and the permittivity, and pydefect 0.10.1 for the correction"}, "notes": ["Charges from +4 to −2 were calculated, in a supercell of 80 atoms whose images lie 9.6 Å apart. There, at one mean-value k-point, away from Γ, VASP relaxed 26 defect structures with PBEsol, and then, with r²SCAN, the best at each charge that the defect held. A relaxation stops, often at its first step in the second functional, once it is predicted to gain under 4 meV more in the first or 8 meV in the second, and that gain is counted. One that runs out of steps may have up to 50 meV left. The size correction (after Kumagai and Oba) uses a static permittivity of 7.5 to 10.2 by axis.", "The remaining notes are on the crystal's structure and ground state.", "The measured crystal that matches it was made under high pressure, and may be only metastable at normal pressure.", "A real form can lie above another if it is made at high pressure or temperature. DFT can also misrank two forms, as r²SCAN puts rutile above anatase, and hcp Co above bcc.", "The gap in r²SCAN is typically 20 to 30% too narrow, by our tests."], "caution": "Some of these results are doubtful; see the notes after them.", "structure": {"cell": {"a": 7.476, "b": 6.079, "c": 13.487, "beta": 117}, "sites": [["Sr", "4e", 0.2151, 0.0994, 0.1256], ["Sr", "4e", 0.2565, 0.5907, 0.3404], ["Si", "4e", 0.1586, 0.0881, 0.4081], ["Si", "4e", 0.4505, 0.6498, 0.1183], ["O", "4e", 0.0122, 0.6163, 0.8529], ["O", "4e", 0.0564, 0.176, 0.8997], ["O", "4e", 0.3072, 0.0898, 0.3441], ["O", "4e", 0.318, 0.0596, 0.5422], ["O", "4e", 0.3979, 0.629, 0.5471], ["O", "4e", 0.4333, 0.6737, 0.2312]], "relaxed_in": "r²SCAN", "starting_structure": "a measured one from the Crystallography Open Database"}, "values": {"host_band_gap_eV": 6.51, "stable_charges": [4, 2, 1, 0, -1, -2], "transition_levels": [{"charges": "+4/+2", "above_valence_band_eV": 2.87, "below_conduction_band_eV": 3.64}, {"charges": "+2/+1", "above_valence_band_eV": 4.31, "below_conduction_band_eV": 2.2}, {"charges": "+1/0", "above_valence_band_eV": 4.44, "below_conduction_band_eV": 2.07}, {"charges": "0/-1", "above_valence_band_eV": 4.8, "below_conduction_band_eV": 1.7}, {"charges": "-1/-2", "above_valence_band_eV": 4.83, "below_conduction_band_eV": 1.68}], "formation_energy_with_fermi_level_at_valence_band_top_eV": {"+4": -9.17, "+3": -5.65, "+2": -3.42, "+1": 0.89, "0": 5.33, "-1": 10.13, "-2": 14.96}, "formation_energy_with_fermi_level_in_mid_gap_eV": 3.08, "growth_for_these_energies": {"favours_the_defect": "most", "chemical_potentials_from_elements_at_0_K_eV": {"Si": 0.0}, "in_equilibrium_with": ["elemental Si"]}, "opposite_growth": {"chemical_potentials_from_elements_at_0_K_eV": {"Si": -7.17}, "in_equilibrium_with": ["O₂ gas at 1000 K and 1 bar", "solid Sr₂SiO₄ from the Materials Project"], "adds_to_formation_energy_eV": 7.17}, "unpaired_electrons": {"+4": 0, "+2": 0, "+1": 1, "0": 0, "-1": 1, "-2": 0}, "capture_of_a_carrier": {"charge_before": 1, "captures": "hole", "zero_phonon_line_eV": 4.31, "relaxation_energy_eV": 1.53, "mean_phonon_energy_meV": 60, "huang_rhys_factor": null, "classical_barrier_to_nonradiative_capture_eV": 1.27, "emission_peak_if_radiative_eV": 2.79, "emission_width_at_300_K_eV": 0.79}}, "ground_state": {"method": "r²SCAN", "program": "our DFT code", "energy_above_hull_meV_per_atom": 26, "magnetic_order": "none"}, "notes_on_the_results": {"notes": ["Aligned by the mean electrostatic potential, HSE06's valence-band top lies 0.81 eV below r²SCAN's, and its conduction-band bottom 0.22 eV above r²SCAN's, whose gap is 5.48 eV with the supercell's settings. Unless it is said below, a deep level stays put while those edges move, so its depth changes by that edge's shift.", "The level (+4/+2) takes more than one electron at once (negative U), and there the charge +3 lies 0.65 eV higher.", "At a charge of +2, it has 3 O at 1.67 to 1.80 Å, and one Sr atom has moved 1.3 Å away from it. At a charge of +1, with one unpaired electron and 53% of the atoms' spin on one Si, it has 2 O at 1.70 Å, and one Sr atom has moved 0.9 Å away from it. At a charge of +4, it has 4 O at 1.60 to 1.65 Å, and 2 O atoms have moved 1.4 to 1.5 Å off their sites. At a charge of 0, it has 2 O at 1.82 to 1.88 Å, and one O atom has moved 0.9 Å away from it. At a charge of −1, with one unpaired electron and 50% of the atoms' spin on one Si, it has 1 O at 1.62 Å, and one O atom has moved 1.1 Å away from it.", "At a charge of +1 the defect can capture a hole from the valence-band top, which frees 4.31 eV. The atoms then move, by 11.1 amu^½ Å in mass-weighted distance, and give 1.53 eV to phonons, so the emission peaks at 2.79 eV. Of that relaxation, 0.45 eV is the correction for the cell's size, mostly for the ions' polarisation beyond it. The motion and its forces are only those within the cell. By the forces that set off that motion, the phonons' mean energy is 60 meV, and so the Huang–Rhys factor is 26. That makes the band 0.71 eV wide at half its height in the cold, and 0.79 eV at 300 K. The two states' parabolas cross 1.3 eV up, which is the classical barrier to capture without light. Any error in HSE06's gap passes into these energies. Stiff modes rule the phonons' mean energy, and far softer ones the atoms' motion, so that Huang–Rhys factor can't be trusted. The hole is taken from its band's edge, though by this method it first traps itself in this crystal, by 1.01 eV, which would lower the zero-phonon line by as much. In our tests in GaN, this method's emission peaks were 0.15 to 0.9 eV too low.", "O₂ is taken as no richer than at 1000 K and 1 bar, and all else is at 0 K. With the Fermi level less than 2.29 eV above the valence-band top its energy is below zero, so it would form until it had pushed the Fermi level back.", "The size correction reaches 3.9 eV, so the energy at a charge of +4 and +3 is less sure. The charges +1 and −1 are stable by 0.06 eV at most, which is within this method's error, so they may not all be stable. Its structure at a charge of −2 isn't described here, and may differ by bonds that are broken or made. Each charge's spin was chosen at a k-point that splits degenerate levels, and in PBEsol unless another came close there, so a higher one may be the true one. Only its likeliest places were calculated, so a lower one may have been missed. Only the nearest neighbours are listed, so longer bonds may be left out. HSE06 often makes so wide a gap too narrow, by a few tenths of an eV or, in the widest, by over 2 eV, so levels may lie further from one edge or both than is given, and one just inside the true gap may be missed. The edges' error also passes into the formation energies of charged states, and of those with a shallow or localised carrier.", "The remaining notes are on the crystal's structure and ground state.", "The crystal lies 26 meV per atom above another structure of this formula, a measured one (COD 2006166) in space group C2/c."], "on_the_method": {"known_error": "This sort of defect wasn't checked systematically, but donors' levels deeper than 0.1 eV were 0.4 eV from measured ones on average, and anion vacancies' 0.6 eV; formation energies were 0.5 eV off for Schottky and Frenkel pairs, nearly all in halides, and a like calculation of neutral oxygen vacancies was 0.8 eV off."}}, "run_times": {"this_property": ["Our DFT code, r²SCAN single point (40 atoms, 18 k-points): 12 s on 4 vCPUs (AMD EPYC 9R45).", "Our DFT code, HSE06 single point with band energies (40 atoms, 12 k-points, bands at 1 k-point): 93 s on 16 vCPUs (Intel Xeon).", "Our DFT code, r²SCAN single point with band energies (40 atoms, 36 k-points, bands at 4 k-points): 27 s on 4 vCPUs (Intel Xeon 6975P-C).", "Our DFT code, r²SCAN DFPT Γ-point phonons, permittivity and Born charges with their ground state (40 atoms, 18 k-points, further k-points of its own for the field's response): 2.2 min on 16 vCPUs (AMD EPYC).", "pydefect, finite-size charge corrections, 29 runs: 2 to 4 s each on 4 vCPUs, summing to 78 s.", "Its runs, timed or not, include those on the perfect crystal, and any on an element, but not those behind its hull of competing phases."]}}